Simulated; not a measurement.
{"formula": "K3NpCl6", "space_group": "R-3", "property": "magnetic ground state among collinear orders", "method": {"name": "r²SCAN+rVV10", "program": "dft", "known_error": "On compounds of Ce, Yb and the actinides in our tests, it told rightly whether a magnet has a net moment or is an antiferromagnet in 29 of 41, and gave moments to 30 of 43 that have no magnetic order."}, "notes": ["The moments are spins alone, and a site's is that within a sphere whose radius is about 0.4 of its atom's shortest bond.", "The values with spin–orbit coupling rest on a further run, with no atom moved and the spins started along c. All the others leave it out. A small change in an actinide's spin doesn't show that the coupling matters little.", "A partly filled 5f shell has several states in r²SCAN, and a calculation can end in one that is up to 0.1 eV per atom above the lowest, with another gap and another ranking of the magnetic orders.", "The moments on neptunium are the spins alone, without the orbital moment, which opposes the spin and is usually as large or larger. The real moments on neptunium, and their order, may be quite different, or they may vanish.", "r²SCAN puts the filled 5f levels of neptunium too high and the empty ones too low, so the real gap may be much wider than r²SCAN's, as it was by 1.5 to 2 eV in our tests of three dioxides."], "caution": "Some of these results are doubtful; see the notes after them.", "values": {"magnetic_order": "ferromagnetic", "kind_of_order_is_decided_in_this_method": false, "net_moment_μB_per_formula_unit": 4.0, "magnetisation_T": 0.14, "site_moments_μB": {"Np": 3.69}, "with_spin_orbit": {"sizes_of_spin_moments_μB": {"Np": 3.56}, "net_spin_moment_μB_per_formula_unit": 3.88}, "without_it_on_the_same_k_points": {"sizes_of_spin_moments_μB": {"Np": 3.69}, "net_spin_moment_μB_per_formula_unit": 4.0}, "list_of_orders": [{"order": "parallel spins", "energy_meV_per_magnetic_atom": 0}, {"order": "spins opposed in 1/3 of the Np–Np pairs at 7.80 Å", "energy_meV_per_magnetic_atom": 0.0}, {"order": "spins opposed in all of the Np–Np pairs at 7.80 Å", "energy_meV_per_magnetic_atom": 0.1}, {"order": "spins opposed in 2/3 of the Np–Np pairs at 7.80 Å", "energy_meV_per_magnetic_atom": 0.1}]}, "structure": {"cell": {"a": 7.806, "c": 19.085}, "sites": [["K", "3a", 0, 0, 0], ["K", "6c", 0, 0, 0.2851], ["Np", "3b", 0, 0, 0.5], ["Cl", "18f", 0.0341, 0.294, 0.5875]], "relaxed_in": "r²SCAN+rVV10", "starting_structure": "a calculated one from the Open Quantum Materials Database"}, "ground_state": {"method": "r²SCAN+rVV10", "program": "dft", "energy_above_hull_meV_per_atom": 64}, "notes_on_the_results": {"notes": ["By their coarse meshes of k-points, the list's energies can be several meV off.", "The magnetic order is undecided, since the lowest states are too close to rank with confidence. One of them has opposed spins and no net moment, and the values are for another. The spins lie 7.8 Å or more apart and hardly couple, so they would be paramagnetic at all but the lowest temperatures.", "This is the lowest state found from four collinear starts. The list's distances and energies, per Np, are from rougher runs with fewer k-points, on the structure relaxed from parallel spins. With the full k-points, and relaxed only where that promised a gain, the best other state lies within 0.1 meV per Np of it."]}}